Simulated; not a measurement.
{"formula": "SmP5O14", "space_group": "P2_1/c", "property": "Bader charges", "method": {"name": "r²SCAN, with Bader's analysis of the density", "program": "our DFT code", "known_error": "In our tests on ten compounds of lanthanides with 4f in the core, our DFT code's charge on the lanthanide was 0.03 to 0.08 e higher than VASP's, and no other element's differed by more."}, "notes": ["Sites are numbered by element in the order of the structure's list, and are given only where an element's atoms differ by 0.05 e or more.", "A Bader charge is not an oxidation state: in a salt it's usually smaller, and in an alloy it also counts how the atoms share the space.", "Our own script averages the atoms' charges, and gives any maximum of the density on a bond between two like atoms of a non-metal or metalloid to those atoms.", "The remaining notes are on the crystal's structure and ground state.", "Sm is calculated as trivalent, with its 4f electrons held in the core, so their moment and levels are left out. Its PAW file is pslibrary's, regenerated with an added f projector that was set by agreement with VASP.", "Sm's empty 4f level may really lie below the conduction band, and narrow the gap.", "The gap in r²SCAN is usually too narrow, unless a real 4f level lies inside it."], "caution": "The crystal's structure or ground state is in some doubt; see the notes after the results.", "structure": {"cell": {"a": 8.766, "b": 8.963, "c": 12.983, "beta": 90.64}, "sites": [["Sm", "4e", 0.2227, 0.1908, 0.0015], ["P", "4e", 0.0099, 0.5071, 0.7029], ["P", "4e", 0.1848, 0.745, 0.5], ["P", "4e", 0.2524, 0.5471, 0.1652], ["P", "4e", 0.2752, 0.5517, 0.8362], ["P", "4e", 0.492, 0.003, 0.8272], ["O", "4e", 0.0313, 0.6864, 0.9933], ["O", "4e", 0.0845, 0.119, 0.8515], ["O", "4e", 0.0883, 0.116, 0.1498], ["O", "4e", 0.0875, 0.5687, 0.2067], ["O", "4e", 0.1319, 0.6006, 0.7708], ["O", "4e", 0.2092, 0.5823, 0.4987], ["O", "4e", 0.2668, 0.0962, 0.3837], ["O", "4e", 0.2796, 0.0921, 0.609], ["O", "4e", 0.2752, 0.6932, 0.101], ["O", "4e", 0.295, 0.6851, 0.9128], ["O", "4e", 0.3606, 0.5794, 0.2588], ["O", "4e", 0.4139, 0.5818, 0.7647], ["O", "4e", 0.4164, 0.1158, 0.1237], ["O", "4e", 0.4223, 0.1242, 0.8876]], "relaxed_in": "r²SCAN", "starting_structure": "a calculated one from the Materials Project"}, "values": {"mean_charges_e": {"Sm": 2.44, "P": 3.88, "O": -1.56}, "charges_of_unlike_sites_e": {"O1": -1.53, "O2": -1.54, "O3": -1.54, "O4": -1.6, "O5": -1.6, "O6": -1.55, "O7": -1.53, "O8": -1.53, "O9": -1.59, "O10": -1.6, "O11": -1.6, "O12": -1.6, "O13": -1.53, "O14": -1.53}, "mean_basin_volumes_Å3": {"Sm": 15.0, "P": 2.9, "O": 15.9}}, "ground_state": {"method": "r²SCAN", "program": "our DFT code", "energy_above_hull_meV_per_atom": 0, "magnetic_order_without_4f_moments": "none"}, "notes_on_the_results": {"notes": ["The remaining notes are on the crystal's structure and ground state.", "Learned potentials relaxed some other structures of this formula and put them higher, and DFT didn't calculate them, so one may still be lower."]}, "run_times": {"this_property": ["Our DFT code, r²SCAN single point with Bader charges (80 atoms, 36 k-points): 81 s on 16 vCPUs (AMD EPYC)."]}}